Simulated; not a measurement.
{"formula": "CsFe2PdBr8", "space_group": "P1", "property": "refractive index and optical absorption", "method": {"name": "r²SCAN+U+rVV10 by independent particles, moved to HSE06's gap, without excitons, local fields, phonons or spin–orbit coupling", "program": "dft", "known_error": "We have no test on magnets, and in our tests on 54 other crystals with direct gaps over 1.2 eV, it missed the refractive index measured below the gap by 3% on average."}, "notes": ["In a magnet one shift for all transitions is crude, and those within an ion's own shell, which colour many such crystals, are missing.", "The onsets share the error of HSE06's gap. In our tests on 44 magnetic insulators of 3d metals, HSE06 missed the measured gap, mostly an edge of absorption, by 0.7 eV on average, and was usually too wide.", "Coordinates of k are in the reciprocal axes of the conventional cell.", "The remaining notes are on the crystal's structure and ground state.", "r²SCAN+U+rVV10 can choose the wrong magnetic order, or give one to a crystal that really has none.", "With a U, an order of the d orbitals can distort a crystal far more than it really does."], "caution": "The crystal's structure or ground state is in some doubt; see the notes after the results.", "structure": {"cell": {"a": 6.531, "b": 6.535, "c": 9.81, "alpha": 81.12, "beta": 80.89, "gamma": 68.87}, "sites": [["Cs", "1a", 0, 0, 0], ["Fe", "1a", 0.3771, 0.3779, 0.2901], ["Fe", "1a", 0.6017, 0.6012, 0.6913], ["Pd", "1a", 0.9981, 0.9971, 0.4917], ["Br", "1a", 0.2123, 0.709, 0.6905], ["Br", "1a", 0.2338, 0.2332, 0.5135], ["Br", "1a", 0.2854, 0.7847, 0.2994], ["Br", "1a", 0.3235, 0.3328, 0.0619], ["Br", "1a", 0.6762, 0.678, 0.8995], ["Br", "1a", 0.7092, 0.2118, 0.6913], ["Br", "1a", 0.7564, 0.7547, 0.4862], ["Br", "1a", 0.7835, 0.2836, 0.3009]], "relaxed_in": "r²SCAN+U+rVV10 (U = 2.5 eV on Fe)", "starting_structure": "a calculated one from the Alexandria database"}, "values": {"refractive_index_at_long_wavelengths": 2.16, "electronic_permittivity": 4.65, "refractive_index_at_589_nm": 2.21, "refractive_index_at_589_nm_by_polarisation": {"at 32° from a": 2.16, "at 8° from b": 2.25, "at 16° from c": 2.27}, "birefringence_at_long_wavelengths": 0.069, "birefringence_at_589_nm": 0.104, "abbe_number": null, "onset_of_direct_absorption_at_1_per_μm_eV": 1.46, "onset_above_band_gap_eV": 0.03, "onset_of_direct_absorption_at_10_per_μm_eV": 1.79, "direct_absorption_at_589_nm_per_μm": 13, "efficiency_of_an_ideal_solar_cell_0.5_μm_thick_by_direct_absorption_percent": 30.2}, "ground_state": {"method": "r²SCAN+U+rVV10", "program": "dft", "energy_above_hull_meV_per_atom": 98, "magnetic_order": "ferrimagnetic"}, "notes_on_the_results": {"notes": ["Every transition is moved up by 0.62 eV, which makes the least direct gap 1.46 eV, as in HSE06. The band gap in HSE06 is 1.43 eV, and without phonons nothing is absorbed between the two.", "The transition across r²SCAN+U+rVV10's least direct gap, at a point near k = (0.31, −0.28, 0.49), is weak: its Kane energy 2|p|²/m is 0.04 eV, as a mean over polarisations. No transition at that point up to 3.0 eV higher has a mean Kane energy of 1 eV.", "Some polarisation reaches 1 per μm at 1.46 eV, and at 1.77 eV all of them do, a spread of 0.31 eV. The first polarisation lies at 29° from b and the last along c, 79° apart.", "Up to 8 eV, the mean ε₂, smoothed by 0.1 eV, has peaks of 2.5 at 2.1 eV and 3.4 at 3.6 eV.", "Light of 589 nm lies above the direct gap, so the index there is the real part of a complex one, which we haven't tested and which can change fast with the wavelength. The mean index doesn't rise from 656 nm to 486, where it is 2.34 and 2.25, so it has no Abbe number.", "Sunlight (AM1.5G) offers 31.5 mA/cm² above the band gap of 1.43 eV, of which a film 500 nm thick on a mirror, with no reflection at its front, absorbs 28.9. With only the radiative loss of a perfect absorber with that gap, a film's efficiency would be 30.2%.", "The remaining notes are on the crystal's structure and ground state.", "The crystal's structure is within 0.1 Å of space group Cm.", "The crystal's relaxation began in space group C2/m with 12 atoms in the primitive cell, and didn't keep that symmetry.", "The crystal has moments on Pd, which has no U, and in our tests on such compounds the gap in r²SCAN+U+rVV10 was typically a third of HSE06's."]}, "run_times": {"this_property": ["HSE06 single point with band energies (12 atoms, 24 k-points, bands at 7 k-points, spin-polarised): 3.9 min on 16 vCPUs (Intel Xeon).", "r²SCAN+U+rVV10 single point with independent-particle optics (12 atoms, 120 k-points, 30-point k-mesh for the optics, 143 bands, k·p interpolation between the k-points, spin-polarised): 3.0 min on 16 vCPUs (Intel Xeon).", "r²SCAN+U+rVV10 single point with independent-particle optics (12 atoms, 120 k-points, 1 k-point for the optics, 35 empty bands, spin-polarised): 1.9 min on 16 vCPUs (AMD EPYC).", "Together these used 2.4 vCPU-hours."]}}